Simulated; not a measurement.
{"formula": "In(O2)F4", "space_group": "C2/m", "property": "refractive index and optical absorption", "method": {"name": "r²SCAN+rVV10 by independent particles, moved to HSE06's gap, without excitons, local fields, phonons or spin–orbit coupling", "program": "dft", "known_error": "We have no test on magnets, and in our tests on 54 other crystals with direct gaps over 1.2 eV, it missed the refractive index measured below the gap by 3% on average."}, "notes": ["In a magnet one shift for all transitions is crude, and those within an ion's own shell, which colour many such crystals, are missing. Local fields would lower the index and the absorption most for light polarised perpendicular to its layers. In our tests on four layered semiconductors, that index less the one within the layers was 0.2 to 0.6 too high, so a large birefringence may be half the real one, and a small one many times too small or of the wrong sign.", "Local fields, which are strong in an O–O pair, would lower the index most along its bond, and can halve the birefringence.", "Spin–orbit coupling, which is left out, may change the gap and this spectrum.", "The onsets share the error of HSE06's gap. We have no test on such magnets, and in our tests on 44 magnetic insulators of 3d metals HSE06 missed the measured gap by 0.7 eV on average.", "The remaining notes are on the crystal's structure and ground state.", "r²SCAN+rVV10 can choose the wrong magnetic order, or give one to a crystal that really has none."], "caution": "The crystal's structure or ground state is in some doubt; see the notes after the results.", "structure": {"cell": {"a": 5.19, "b": 5.147, "c": 6.325, "beta": 96.58}, "sites": [["In", "2a", 0, 0, 0], ["O", "4h", 0, 0.3892, 0.5], ["F", "8j", 0.2184, 0.252, 0.8072]], "relaxed_in": "r²SCAN+rVV10", "starting_structure": "a calculated one from the Alexandria database"}, "values": {"refractive_index_at_long_wavelengths": 1.93, "electronic_permittivity": 3.74, "refractive_index_at_589_nm": 2.21, "refractive_index_at_589_nm_by_polarisation": {"at 21° from a": 1.63, "along b": 2.05, "at 28° from c": 2.79}, "birefringence_at_long_wavelengths": 0.728, "birefringence_at_589_nm": 1.167, "abbe_number": null, "onset_of_direct_absorption_at_1_per_μm_eV": 2.5, "onset_above_band_gap_eV": 0.17, "onset_of_direct_absorption_at_10_per_μm_eV": 2.56, "direct_absorption_at_589_nm_per_μm": 0, "efficiency_of_an_ideal_solar_cell_0.5_μm_thick_by_direct_absorption_percent": 11.5}, "ground_state": {"method": "r²SCAN+rVV10", "program": "dft", "energy_above_hull_meV_per_atom": 38, "magnetic_order": "antiferromagnetic"}, "notes_on_the_results": {"notes": ["Every transition is moved up by 1.20 eV, which makes the least direct gap 2.50 eV, as in HSE06. The band gap in HSE06 is 2.34 eV, and without phonons nothing is absorbed between the two.", "The transition across r²SCAN+rVV10's least direct gap is weak: its Kane energy 2|p|²/m is 0.10 eV, as a mean over polarisations. No transition at that point up to 3.0 eV higher has a mean Kane energy of 1 eV. But absorption is strong just above that gap, so the transition across the least direct gap doesn't describe the edge.", "Some polarisation reaches 1 per μm at 2.50 eV, and at 2.63 eV all of them do, a spread of 0.13 eV. The first polarisation lies at 36° from c and the last along b, 90° apart.", "Up to 10 eV, the mean ε₂, smoothed by 0.1 eV, has peaks of 2.8 at 2.7 eV, 7.7 at 3.3 eV, 4.8 at 3.9 eV and 0.79 at 7.6 eV.", "The mean index rises by 0.7514 from 656 to 486 nm, for an Abbe number of 1.6, which doesn't count, since the crystal absorbs at or near those wavelengths.", "Sunlight (AM1.5G) offers 8.4 mA/cm² above the band gap of 2.34 eV, of which a film 500 nm thick on a mirror, with no reflection at its front, absorbs 6.1 by direct transitions. With only the radiative loss of a perfect absorber with that gap, a film's efficiency would be 11.5%.", "The remaining notes are on the crystal's structure and ground state.", "The crystal's relaxation began in space group P-1 with 7 atoms in the primitive cell, and ended within 0.03 Å of the higher symmetry of space group C2/m.", "Where a spin is spread over several atoms, as here, the gap in r²SCAN+rVV10 was typically about half of HSE06's in our tests."]}, "run_times": {"this_property": ["HSE06 single point with band energies (14 atoms, 40 k-points, bands at 6 k-points, spin-polarised): 32 s on 16 vCPUs (AMD EPYC).", "r²SCAN+rVV10 single point with independent-particle optics, 2 runs (14 atoms, 240 k-points, spin-polarised): 37 s (1 k-point for the optics, 18 empty bands) and 5.3 min (39 empty bands, k·p interpolation between the k-points) on 16 vCPUs (AMD EPYC).", "Together these used 1.7 vCPU-hours."]}}